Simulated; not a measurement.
{"formula": "Ra2NpAmO6", "space_group": "Fm-3m", "property": "relaxed structure and formation energy", "method": {"name": "r²SCAN", "program": "dft", "known_error": "On compounds of Pa to Cm in our tests, with or without rVV10, it missed over 50 measured formation enthalpies by 0.07 to 0.08 eV per atom and 147 volumes by 2.2% on average."}, "notes": ["DFT took every step of the relaxation. No distortion of lower symmetry was looked for, except any that an order of spins or orbitals brings, so the crystal may be unstable against one.", "The values with spin–orbit coupling rest on a further run, with no atom moved and the spins started along c. All the others leave it out. With Pa to Cm we haven't tested the coupling's effect on the formation energy against measurement, and it can differ much between functionals and between programs.", "The hull is built from a list of measured and predicted phases of these elements, in the same method. Most of those were relaxed by a learned potential and then loosely by DFT, which in a few left the potential's cell as it was.", "In our tests the cohesive energies of Th to Cm missed by up to 1 eV per atom.", "The density takes Am's mass number as 243.", "Our list of phases has no other structure of this formula, so none was compared.", "Nearly all the compounds of Am and Ra from which the hull is built are copies of like elements' compounds, so a missing competing phase is likelier than usual.", "A partly filled 5f shell has several states in r²SCAN, and a calculation can end in one that is up to 0.1 eV per atom above the lowest, with another gap and another ranking of the magnetic orders. In our tests against measurement, r²SCAN bound trivalent americium too weakly, by about 0.8 eV for each Am atom, and tetravalent by 0.4. So it can make americium divalent where it really isn't.", "The moments on neptunium and americium are the spins alone, without the orbital moment, which opposes the spin and is usually as large or larger. The real moments on neptunium and americium, and their order, may be quite different, or they may vanish.", "With spin–orbit coupling a gap in r²SCAN is usually too narrow, so it needn't be nearer the real one than the gap without.", "r²SCAN can choose the wrong magnetic order, or give one to a crystal that really has none."], "values": {"formation_energy_eV_per_atom": -3.193, "energy_above_hull_meV_per_atom": 6, "cohesive_energy_eV_per_atom": 5.86, "band_gap_eV": 0.33, "gap_is_direct": true, "least_direct_gap_eV": 0.33, "density_g_per_cm3": 9.69, "volume_Å3_per_atom": 17.62, "magnetic_order": "antiferromagnetic", "kind_of_order_is_decided_in_this_method": true, "net_moment_μB_per_formula_unit": 0.0, "formation_energy_with_spin_orbit_eV_per_atom": -3.21, "band_gap_with_spin_orbit_eV": 0.0, "dimensions_of_bonding": 3, "is_polar": false, "nearest_neighbours_Å": {"Np–O": 2.15, "Am–O": 2.3, "Ra–O": 3.15}, "neighbours": {"Ra": "12 O at 3.15 Å [RaO₁₂ cuboctahedron]", "Np": "6 O at 2.15 Å [NpO₆ octahedron]", "Am": "6 O at 2.30 Å [AmO₆ octahedron]", "O": "1 Np at 2.15 Å, 1 Am at 2.30 Å and 4 Ra at 3.15 Å"}, "shortest_distances_of_other_pairs_Å": {"Ra–Np": 3.85, "Ra–Am": 3.85}, "lowest_mixture_of_other_formulas": [{"formula": "RaNpO3", "space_group": "Pnma", "share_of_atoms": 0.5, "formation_energy_eV_per_atom": -3.373, "structure_is_by_analogy": true}, {"formula": "RaAmO3", "space_group": "R-3c", "share_of_atoms": 0.5, "formation_energy_eV_per_atom": -3.024, "structure_is_by_analogy": true}], "energy_above_that_mixture_meV_per_atom": 6}, "structure": {"cell": {"a": 8.9}, "sites": [["Ra", "8c", 0.25, 0.25, 0.25], ["Np", "4a", 0, 0, 0], ["Am", "4b", 0.5, 0.5, 0.5], ["O", "24e", 0.241, 0, 0]], "relaxed_in": "r²SCAN", "before_relaxation": {"source": "a guess, made by putting other elements into another crystal's structure, with its cell estimated from like compounds, by learned potentials and a fit to DFT's volumes", "space_group": "Fm-3m", "cell": {"a": 8.863}, "sites": [["Ra", "8c", 0.25, 0.25, 0.25], ["Np", "4a", 0, 0, 0], ["Am", "4b", 0.5, 0.5, 0.5], ["O", "24e", 0.2407, 0, 0]]}}, "notes_on_the_results": {"notes": ["Through its 12 O, Ra shares faces with 6 Ra, 4 Np and 4 Am, and corners with 12 Ra. Through its 6 O, Np shares faces with 8 Ra, and corners with 6 Am. Through its 6 O, Am shares faces with 8 Ra, and corners with 6 Np.", "The formation energy is relative to bcc Ra, α-Np, distorted double hcp Am (antiferromagnetic in r²SCAN, unlike the real metal) and O₂ molecules.", "The relaxed crystal is itself among the listed phases, one built by analogy with a form of Ba₂SmUO₆.", "Radium, neptunium and americium have no stable isotopes, so this crystal is radioactive.", "In its magnetic order, a distortion strains the crystal by up to 1.2%, which is averaged out in the structure that is given. Before that averaging, Am has 6 O (2 at 2.27 and 4 at 2.32 Å); Np has 6 O (2 at 2.13 and 4 at 2.15 Å).", "Its gap is called direct or indirect in the zone of the magnetic cell, which is twice as large as the crystal's primitive cell and folds its bands. r²SCAN puts the filled 5f levels of neptunium and americium too high and the empty ones too low, so the real gap may be much wider than r²SCAN's, as it was by 1.5 to 2 eV in our tests of three dioxides.", "With spin–orbit coupling it has no gap, as the valence and conduction bands overlap by at least 0.04 eV."]}, "run_times": {"relaxation_and_ground_state": ["r²SCAN single point, 10 runs (10 atoms, spin-polarised): from 13 s (6×6×6 k-mesh, light settings) to 49 s (4×4×4 k-mesh) on 4 vCPUs, summing to 4.3 min.", "r²SCAN single point, 6 runs (20 atoms, spin-polarised): from 25 s to 85 s (both of those: 108 k-points, light settings) on 16 vCPUs, summing to 4.8 min.", "r²SCAN relaxation, 5 runs (spin-polarised): from 38 s (10 atoms, 6×6×6 k-mesh, 6 steps) to 2.1 min (20 atoms, 64 k-points, 6 steps) on 16 vCPUs, summing to 7.6 min.", "r²SCAN single point with band energies, 3 runs (20 atoms, spin-polarised): from 15 s (36 k-points, bands at 12 k-points) to 76 s (108 k-points, bands at 62 k-points) on 16 vCPUs, summing to 2.2 min.", "r²SCAN+SOC single point with band energies (20 atoms, 36 k-points, bands at 12 k-points): 6.4 min on 16 vCPUs (Intel Xeon).", "Together these used 5.9 vCPU-hours."]}}